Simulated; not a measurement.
{"formula": "MoGa12Al6", "space_group": "R-3", "property": "relaxed structure and formation energy", "method": {"name": "r²SCAN", "program": "dft", "known_error": "On alloys and other crystals with few anions or none in our tests, it missed measured formation enthalpies by 0.05 eV per atom and volumes by 1.5% on average. Its competing phases and elements may have used any of our builds. Put on one zero, their energies agreed within 0.13 meV per atom in nine of ten, but about one magnetic run in fifty ended in another state."}, "notes": ["The hull is built from a list of measured and predicted phases of these elements, in the same method. Most of those were relaxed by a learned potential and then loosely by DFT, which in a few left the potential's cell as it was.", "In our tests the cohesive energies of 22 transition metals missed by 0.4 eV per atom on average, and a compound carries its elements' errors in proportion.", "The states at the Fermi level are averaged over about 0.1 eV.", "A label such as Ga1 counts that element's sites, in the structure's order.", "The formation energy is relative to bcc Mo, α-Ga and fcc Al.", "Our list of phases has no other structure of this formula, so none was compared."], "structure": {"cell": {"a": 8.906, "c": 14.654}, "sites": [["Mo", "3a", 0, 0, 0], ["Ga", "18f", 0.0178, 0.1831, 0.8436], ["Ga", "18f", 0.1056, 0.541, 0.0891], ["Al", "18f", 0.0202, 0.4848, 0.346]], "relaxed_in": "r²SCAN", "before_relaxation": {"source": "a calculated one from the Alexandria database", "space_group": "R-3", "cell": {"a": 8.99, "c": 14.822}, "sites": [["Mo", "3a", 0, 0, 0], ["Ga", "18f", 0.0145, 0.1831, 0.8432], ["Ga", "18f", 0.1064, 0.5464, 0.0882], ["Al", "18f", 0.0206, 0.4928, 0.3465]]}}, "values": {"formation_energy_eV_per_atom": 0.034, "energy_above_hull_meV_per_atom": 118, "cohesive_energy_eV_per_atom": 3.19, "band_gap_eV": 0.0, "states_at_fermi_level_per_eV_per_atom": 0.35, "unenhanced_sommerfeld_coefficient_mJ_per_K2_per_mol_of_atoms": 0.81, "density_g_per_cm3": 5.42, "volume_Å3_per_atom": 17.66, "magnetic_order": "none", "dimensions_of_bonding": 3, "is_polar": false, "nearest_neighbours_Å": {"Ga–Al": 2.59, "Ga–Ga": 2.59, "Mo–Al": 2.74}, "neighbours": {"Mo": "6 Al at 2.74 Å and 6 Ga at 2.77 Å [cuboctahedron]", "Ga1": "5 Ga (4 at 2.59 to 2.70 and 1 at 3.30 Å), 3 Al (2 at 2.64 and 1 at 2.95 Å) and 1 Mo at 2.77 Å", "Ga2": "3 Al (1 at 2.59, 1 at 2.68 and 1 at 2.95 Å) and 7 Ga at 2.59 to 3.30 Å", "Al": "6 Ga at 2.59 to 2.95 Å, 1 Mo at 2.74 Å and 2 Al at 2.76 Å"}, "lowest_mixture_of_other_formulas": [{"formula": "Ga", "share_of_atoms": 0.632}, {"formula": "MoAl5", "space_group": "P6_322", "share_of_atoms": 0.316, "formation_energy_eV_per_atom": -0.266, "structure_is_from": "the Materials Project"}, {"formula": "Al", "share_of_atoms": 0.053}], "energy_above_that_mixture_meV_per_atom": 118}, "notes_on_the_results": {"notes": ["DFT reaches this structure both by itself and after a learned potential has taken the relaxation's first steps. No distortion of lower symmetry was looked for, except any that an order of spins or orbitals brings, so the crystal may be unstable against one.", "No moments survive from a start with parallel spins."]}, "run_times": {"relaxation_and_ground_state": ["The learned potential PET-MAD, first guess at the structure, which DFT may not use (19 atoms): 33 s on 4 vCPUs (AMD EPYC).", "r²SCAN single point, 3 runs (19 atoms): from 7 s (108 k-points, light settings) to 11 s (32 k-points, spin-polarised) on 4 vCPUs (AMD EPYC), summing to 29 s.", "r²SCAN single point, 2 runs (19 atoms): 11 s (108 k-points, spin-polarised, light settings) and 17 s (7×7×7 k-mesh) on 16 vCPUs (Intel Xeon).", "r²SCAN relaxation, 3 runs (19 atoms): from 6 s (50 k-points, 5 steps) to 20 s (162 k-points, 5 steps) on 16 vCPUs (Intel Xeon), summing to 44 s.", "r²SCAN single point with band energies (19 atoms, 162 k-points, bands at 134 k-points): 14 s on 16 vCPUs (Intel Xeon).", "Together these used 27 vCPU-minutes."]}}